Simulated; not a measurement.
{"formula": "MnSn(PO4)2", "space_group": "P2_1/m", "property": "effective masses", "method": {"name": "r²SCAN+U without spin–orbit coupling or phonons, as the bare bands' conductivity masses, averaged over each edge's carriers at 300 K", "program": "The DFT code and BoltzTraP2 26.3.1"}, "notes": ["A carrier's mass is the harmonic mean over directions.", "The distance to the next band is the least at one k-point, among the states within 0.1 eV of the edge.", "The masses are averaged over magnetic domains.", "The moments are held in their order, which a real crystal may have lost at 300 K. Another order, even of nearly the same energy, can halve or double a heavy mass.", "Values are capped at 50 mₑ. A heavier mass is only rough, and the interpolation's noise can make it far too light.", "These masses can depend strongly on the U, and with the same U two codes differed by a quarter in one of our tests. Real carriers in such a crystal may hop as small polarons, which are left out.", "The remaining notes are on the crystal's structure and ground state.", "In our tests on oxides of divalent Mn or Ni, the gap in r²SCAN with a U was mostly too narrow, by up to 1.8 eV.", "r²SCAN+U can choose the wrong magnetic order, or give one to a crystal that really has none."], "caution": "Some of these results are doubtful; see the notes after them.", "values": {"electron_mass_mₑ": 0.63, "electron_masses_by_direction_mₑ": {"along b": 0.43, "at 4° from c": 0.77, "at 4° from the normal to the bc plane": 0.89}, "electron_density_of_states_mass_mₑ": 0.64, "effective_density_of_conduction_states_at_300_K_per_cm3": 1.3e+19, "distance_to_the_next_conduction_band_of_its_spin_eV": 1.01, "hole_mass_mₑ": "over 50", "hole_masses_by_direction_mₑ": {"along b": "over 50", "at 16° from c": "over 50", "at 16° from the normal to the bc plane": "over 50"}, "hole_density_of_states_mass_mₑ": 19, "effective_density_of_valence_states_at_300_K_per_cm3": 2.1e+21, "distance_to_the_next_valence_band_of_its_spin_eV": 0.14}, "structure": {"cell": {"a": 4.952, "b": 5.975, "c": 10.026, "beta": 90.64}, "sites": [["Mn", "2e", 0.0724, 0.25, 0.2234], ["Sn", "2e", 0.435, 0.25, 0.7189], ["P", "2e", 0.6069, 0.25, 0.4129], ["P", "2e", 0.8677, 0.25, 0.9042], ["O", "2e", 0.1675, 0.25, 0.8667], ["O", "2e", 0.307, 0.25, 0.395], ["O", "2e", 0.6865, 0.25, 0.5621], ["O", "2e", 0.8407, 0.25, 0.0521], ["O", "4f", 0.2864, 0.5523, 0.1676], ["O", "4f", 0.253, 0.5459, 0.6569]], "relaxed_in": "r²SCAN+U (U = 1.7 eV on Mn)", "starting_structure": "a calculated one from the Materials Project"}, "ground_state": {"method": "r²SCAN+U", "program": "dft", "energy_above_hull_meV_per_atom": 32, "magnetic_order": "antiferromagnetic"}, "notes_on_the_results": {"notes": ["Holes: 80 mₑ along b, 140 at 16° from c and 230 at 16° from the normal to the bc plane, with a harmonic mean of 130. Their density-of-states mass, with all bands and valleys, is 19.2 mₑ. At the edge's own wavevector, the next band of its spin lies 0.18 eV lower. Among the states within 0.1 eV of the edge, that vertical distance falls to about 0.14 eV.", "The magnetic cell is twice as large as the crystal's primitive cell. That folds the bands, so the next band can be the same one, brought from another wavevector."], "on_the_method": {"known_error": "We have no test on magnets or on bands as narrow as its holes', whose masses depend strongly on the functional and the U, and whose real carriers often hop as small polarons."}}, "run_times": {"this_property": ["r²SCAN+U single point with band energies, 5 runs (48 atoms, 64 k-points, spin-polarised): from 1.7 min (bands at 51 k-points) to 4.4 min (bands at 320 k-points) on 16 vCPUs (AMD EPYC), summing to 17 min.", "BoltzTraP2, band interpolation and Boltzmann transport (48 atoms, 6 bands, 504 irreducible k-points): 5 s on 4 vCPUs (Intel Xeon).", "Together these used 4.6 vCPU-hours."]}}